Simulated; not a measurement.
{"material": "RhTe on 3C-SiC(110)", "family": "contacts to silicon carbide", "design": {"semiconductor": "3C-SiC", "face": "(110)", "contact": "RhTe"}, "name": "RhTe on 3C-SiC(110)", "semiconductor": "3C-SiC", "semiconductor_face": "(110)", "contact": "RhTe", "contact_structure": "relaxed from COD 4124647", "contact_space_group": "P6_3/mmc", "spin": "none, so any magnetic order is left out", "terminating_element": null, "segregated_element": null, "method": "Periodic cells of alternating semiconductor and contact, each with two interfaces and its own orientation of the contact, which takes the strain. The learned potential PET-MAD chose each cell's endings and arrangement. Our DFT code then relaxed all but the semiconductor's middle in r²SCAN (PAW, 480 eV). A barrier joins r²SCAN's Fermi level to the bulk's HSE06 band edges through the electrostatic potential in that middle, with spin–orbit coupling in the valence edge. It and the interface energy are means of the cell's two interfaces. The interface energy is against the bulk semiconductor and a bulk supercell of the strained contact that is free to distort, at the chemical potentials given, which are in the middle of any range that is left free, and against the pure element for any added atoms. That supercell has the area in which the cell was searched, and is at least 8 Å thick. The interface energy with no reservoir has each cell at the potentials that favour it least, of those that the two crystals allow. A relaxation has settled once its forces are under 0.12 eV/Å and the next step promises under 0.03 eV, or once they are under 0.35 eV/Å and two steps have gained under 0.03 eV.", "check_against_measurements": {"summary": "This method failed its comparison with measurements on such contacts. Against 8 published barriers of cleanly laid or reacted contacts on bare 6H-SiC, it was 0.39 eV off (root mean square), and 0.18 eV too high on average. Seven more, on oxygen-covered 3C-SiC, were 0.71 eV too low. Over all 15, the difference between two contacts was 0.51 eV off, which is worse than the 0.41 eV of predicting none, and had the right sign in only 12 of 23 pairs that differ by 0.2 eV or more. Most compounds, and interface energies, are unchecked. The calculated gaps are 0.11 to 0.14 eV under the measured ones in Hara's thesis (Kyoto University). So these values are this method's, and aren't known to be a real contact's.", "properties": {}}, "notes": ["with one cell, the barrier is that of the arrangement found, and another search could give a different one", "every interface is clean and at 0 K; the search lets the outer 3 to 4 Å of each crystal mix, which for a reactive metal can take up most or all of the contact, as that may be only 11 Å thick", "the search is short and can miss the lowest arrangement, and the barriers have no image lowering or band bending", "the k-mesh is shifted to leave out the zone's centre, so states at a band's very edge aren't sampled; a negative barrier means that the Fermi level lies in the band, and its size is rough", "VASP supplied the band edges' small steps from the k-mesh to the true extrema, and the spin–orbit shift"], "electron_barrier_eV": 0.86, "hole_barrier_eV": 1.36, "hse06_band_gap_eV": 2.22, "interface_energy_J_per_m2": 1.44, "interface_energy_with_no_reservoir_J_per_m2": 2.13, "values_are": "means over the cells", "cells_without_a_result": 0, "barrier_standard_error_eV": 0.27, "barrier_standard_error_is": "from the 0.27 eV by which such a contact's cells usually scatter", "chemical_potentials_against_the_elements_eV": {"Si": -0.36, "C": -0.36, "Rh": -0.34, "Te": -0.34}, "cells": [{"contact_face": "(10-10)", "contact_strains_percent": [-6.3, -6.5], "area_angstrom2": 40.2, "formula": "C38Rh17Si43Te12", "electron_barrier_eV": 0.86, "hole_barrier_eV": 1.36, "interface_energy_J_per_m2": 1.44, "rough_electron_barriers_at_the_semiconductors_upper_and_lower_faces_from_the_field_in_its_middle_eV": [0.78, 0.94], "k_mesh": [6, 4, 1], "largest_force_eV_per_angstrom": 0.105, "relaxation_settled": true, "thickest_mixed_layer_angstrom": 0.7, "contact_atoms": 29, "contact_atoms_over_3.6_angstrom_from_the_semiconductors": 16, "structure_from_the_learned_potential": {"lattice_angstrom": [[3.079, 4.354, 0.0], [-6.157, 4.354, 0.0], [1.802, -1.053, 35.89]], "species": ["Te", "Te", "Te", "Te", "Rh", "Rh", "Rh", "Rh", "Si", "Si", "Si", "C", "Si", "Si", "C", "Si", "C", "C", "C", "Si", "C", "C", "Si", "Si", "Si", "C", "Si", "C", "Si", "C", "Si", "C", "Si", "C", "Si", "C", "Si", "C", "Si", "C", "Si", "C", "Si", "C", "Si", "C", "Si", "C", "Si", "C", "Si", "C", "Si", "C", "Si", "C", "Si", "C", "Si", "C", "Si", "C", "Si", "C", "Si", "C", "Si", "C", "Si", "C", "Si", "C", "Si", "Si", "C", "C", "C", "Si", "C", "C", "Si", "Si", "C", "Si", "C", "Si", "Si", "Si", "Rh", "Rh", "Si", "Rh", "Rh", "Rh", "Te", "Te", "Te", "Te", "Rh", "Rh", "Rh", "Rh", "Te", "Te", "Te", "Te", "Rh", "Rh", "Rh", "Rh"], "cartesian_positions_angstrom": [[-2.503, 7.215, -14.494], [0.539, 4.97, -14.599], [-2.514, 4.142, -13.064], [0.407, 1.593, -12.911], [-4.9, 3.652, -11.837], [-1.263, 2.71, -11.321], [-1.584, 5.54, -10.766], [-4.36, 6.262, -10.749], [-3.277, 4.119, -10.144], [-3.295, 8.378, -10.101], [0.142, 4.169, -10.032], [-1.483, 1.033, -10.003], [-1.553, 6.484, -8.552], [-1.541, 2.146, -8.5], [-3.104, 3.231, -8.487], [1.563, 2.232, -8.437], [-0.009, 3.248, -8.396], [-3.041, 7.636, -8.39], [-1.548, 5.425, -6.959], [-3.083, 4.336, -6.958], [-4.605, 5.44, -6.937], [-1.544, 1.092, -6.918], [-0.001, 4.36, -6.909], [0.006, 0.022, -6.908], [-1.542, 6.527, -5.408], [-3.082, 3.265, -5.398], [-4.613, 6.537, -5.389], [-3.074, 7.623, -5.38], [-1.543, 2.179, -5.388], [-0.002, 3.264, -5.377], [-3.079, 4.354, -3.848], [-1.539, 5.442, -3.848], [-6.157, 4.354, -3.848], [-4.618, 5.442, -3.848], [0.0, 4.354, -3.848], [-1.539, 1.088, -3.848], [-1.539, 6.531, -2.309], [-3.079, 3.265, -2.309], [-4.618, 6.531, -2.309], [-3.079, 7.619, -2.309], [-1.539, 2.177, -2.309], [0.0, 3.265, -2.309], [-3.079, 4.354, -0.77], [-1.539, 5.442, -0.77], [-6.157, 4.354, -0.77], [-4.618, 5.442, -0.77], [0.0, 4.354, -0.77], [-1.539, 1.088, -0.77], [-1.539, 6.531, 0.77], [-3.079, 3.265, 0.77], [-4.618, 6.531, 0.77], [-3.079, 7.619, 0.77], [-1.539, 2.177, 0.77], [0.0, 3.265, 0.77], [-3.079, 4.354, 2.309], [-1.539, 5.442, 2.309], [-6.157, 4.354, 2.309], [-4.618, 5.442, 2.309], [0.0, 4.354, 2.309], [-1.539, 1.088, 2.309], [-1.539, 6.531, 3.848], [-3.079, 3.265, 3.848], [-4.618, 6.531, 3.848], [-3.079, 7.619, 3.848], [-1.539, 2.177, 3.848], [0.0, 3.265, 3.848], [-3.081, 4.346, 5.403], [-1.547, 5.443, 5.402], [-6.147, 4.359, 5.391], [-4.61, 5.444, 5.372], [-0.005, 4.36, 5.381], [-1.536, 1.084, 5.384], [1.552, 2.203, 6.887], [-1.54, 2.177, 6.918], [-0.001, 3.266, 6.906], [-3.085, 3.236, 6.948], [-3.067, 7.624, 6.95], [-1.546, 6.512, 6.968], [-4.572, 5.443, 8.334], [-1.55, 1.082, 8.44], [0.012, 4.334, 8.459], [0.022, 0.04, 8.473], [-1.56, 5.39, 8.492], [-3.09, 4.291, 8.523], [0.088, 3.18, 9.933], [-1.442, 2.093, 10.032], [-4.834, 6.004, 10.059], [-1.684, 6.162, 10.23], [-3.194, 3.436, 10.733], [-5.811, 4.06, 10.778], [1.243, 3.648, 11.411], [-0.924, 4.378, 11.662], [-3.484, 5.995, 11.91], [-1.565, 1.472, 12.289], [-0.807, 6.338, 13.284], [2.815, 4.008, 13.603], [-0.744, 2.88, 14.683], [-3.71, 5.113, 14.746], [-1.248, 5.302, 15.633], [1.712, 3.084, 15.707], [-2.808, 3.146, 16.454], [0.222, 0.926, 16.465], [0.834, 5.072, 17.266], [-2.232, 7.21, 17.238], [-2.268, 3.946, 18.892], [0.848, 1.804, 18.859], [-2.81, 6.408, 19.639], [0.241, 4.237, 19.645], [-4.397, 4.237, 20.504], [-1.277, 2.014, 20.502]]}, "structure_relaxed_in_r2scan": {"lattice_angstrom": [[3.079, 4.354, 0.0], [-6.157, 4.354, 0.0], [1.893, -0.932, 35.81]], "species": ["Te", "Te", "Te", "Te", "Rh", "Rh", "Rh", "Rh", "Si", "Si", "Si", "C", "Si", "Si", "C", "Si", "C", "C", "C", "Si", "C", "C", "Si", "Si", "Si", "C", "Si", "C", "Si", "C", "Si", "C", "Si", "C", "Si", "C", "Si", "C", "Si", "C", "Si", "C", "Si", "C", "Si", "C", "Si", "C", "Si", "C", "Si", "C", "Si", "C", "Si", "C", "Si", "C", "Si", "C", "Si", "C", "Si", "C", "Si", "C", "Si", "C", "Si", "C", "Si", "C", "Si", "Si", "C", "C", "C", "Si", "C", "C", "Si", "Si", "C", "Si", "C", "Si", "Si", "Si", "Rh", "Rh", "Si", "Rh", "Rh", "Rh", "Te", "Te", "Te", "Te", "Rh", "Rh", "Rh", "Rh", "Te", "Te", "Te", "Te", "Rh", "Rh", "Rh", "Rh"], "cartesian_positions_angstrom": [[-2.598, 7.101, -14.408], [0.489, 4.874, -14.462], [-2.525, 4.032, -13.142], [0.402, 1.561, -12.977], [-4.885, 3.626, -11.826], [-1.232, 2.708, -11.35], [-1.582, 5.546, -10.75], [-4.403, 6.253, -10.761], [-3.248, 4.11, -10.145], [-3.314, 8.342, -10.109], [0.135, 4.172, -10.033], [-1.466, 1.049, -10.005], [-1.554, 6.489, -8.529], [-1.529, 2.158, -8.492], [-3.103, 3.233, -8.483], [1.569, 2.23, -8.45], [0.004, 3.254, -8.394], [-3.035, 7.641, -8.387], [-1.545, 5.422, -6.955], [-3.083, 4.337, -6.946], [-4.601, 5.444, -6.942], [-1.54, 1.097, -6.917], [0.004, 4.362, -6.902], [0.012, 0.028, -6.904], [-1.543, 6.529, -5.404], [-3.081, 3.263, -5.394], [-4.61, 6.54, -5.39], [-3.074, 7.626, -5.38], [-1.539, 2.182, -5.385], [0.003, 3.265, -5.375], [-3.079, 4.354, -3.848], [-1.539, 5.442, -3.848], [-6.157, 4.354, -3.848], [-4.618, 5.442, -3.848], [0.0, 4.354, -3.848], [-1.539, 1.088, -3.848], [-1.539, 6.531, -2.309], [-3.079, 3.265, -2.309], [-4.618, 6.531, -2.309], [-3.079, 7.619, -2.309], [-1.539, 2.177, -2.309], [0.0, 3.265, -2.309], [-3.079, 4.354, -0.77], [-1.539, 5.442, -0.77], [-6.157, 4.354, -0.77], [-4.618, 5.442, -0.77], [0.0, 4.354, -0.77], [-1.539, 1.088, -0.77], [-1.539, 6.531, 0.77], [-3.079, 3.265, 0.77], [-4.618, 6.531, 0.77], [-3.079, 7.619, 0.77], [-1.539, 2.177, 0.77], [0.0, 3.265, 0.77], [-3.079, 4.354, 2.309], [-1.539, 5.442, 2.309], [-6.157, 4.354, 2.309], [-4.618, 5.442, 2.309], [0.0, 4.354, 2.309], [-1.539, 1.088, 2.309], [-1.539, 6.531, 3.848], [-3.079, 3.265, 3.848], [-4.618, 6.531, 3.848], [-3.079, 7.619, 3.848], [-1.539, 2.177, 3.848], [0.0, 3.265, 3.848], [-3.081, 4.35, 5.398], [-1.545, 5.442, 5.397], [-6.145, 4.364, 5.391], [-4.61, 5.449, 5.372], [-0.003, 4.36, 5.378], [-1.534, 1.085, 5.383], [1.557, 2.213, 6.882], [-1.541, 2.182, 6.91], [0.002, 3.269, 6.904], [-3.085, 3.24, 6.941], [-3.061, 7.626, 6.951], [-1.541, 6.512, 6.957], [-4.565, 5.461, 8.334], [-1.548, 1.095, 8.435], [0.022, 4.34, 8.446], [0.027, 0.054, 8.467], [-1.548, 5.386, 8.482], [-3.089, 4.307, 8.498], [0.082, 3.192, 9.935], [-1.427, 2.084, 10.039], [-4.828, 5.967, 10.084], [-1.628, 6.137, 10.22], [-3.186, 3.465, 10.709], [-5.822, 4.032, 10.748], [1.252, 3.627, 11.384], [-0.921, 4.316, 11.668], [-3.393, 6.038, 11.901], [-1.615, 1.422, 12.279], [-0.838, 6.232, 13.388], [2.715, 4.02, 13.71], [-0.75, 2.856, 14.739], [-3.732, 5.074, 14.825], [-1.3, 5.228, 15.743], [1.667, 3.016, 15.788], [-2.854, 3.074, 16.477], [0.18, 0.866, 16.511], [0.82, 5.05, 17.35], [-2.242, 7.197, 17.317], [-2.254, 3.957, 18.86], [0.833, 1.785, 18.85], [-2.876, 6.35, 19.678], [0.212, 4.155, 19.714], [-4.437, 4.157, 20.423], [-1.342, 1.944, 20.45]]}}], "notes_on_the_results": {"notes": ["at this strain the contact's ideal crystal is unstable, and distorts in the cell as it does in the bulk; the interface energy is rough, since a thin film needn't distort just as that bulk does, and each 0.03 eV an atom between them is worth about 0.2 J/m², or 12% of the interface energy", "the search could add or remove atoms at the chemical potentials given, as if from a reservoir, and the interface energy includes what that gained; had the two crystals been their only source, with pure elements left over, the same cells would give 2.13 J/m², or less if those elements reacted in turn"]}, "run_times": ["structure search with the learned potential PET-MAD (110 atoms): 812 s on 16 vCPUs (AMD EPYC).", "r²SCAN relaxation in our DFT code (110 atoms): 128 s on 16 vCPUs (Intel Xeon).", "r²SCAN single point in our DFT code (110 atoms): 309 s on 16 vCPUs (Intel Xeon).", "relaxation of the strained bulk contact with the learned potential PET-MAD (4 atoms): 16 s on 4 vCPUs (AMD EPYC).", "relaxations of a shaken bulk supercell with the learned potential PET-MAD (32 atoms): 45 s on 16 vCPUs (AMD EPYC).", "r²SCAN relaxation of a bulk supercell of the contact in our DFT code (32 atoms): 28 s on 16 vCPUs (AMD EPYC).", "r²SCAN single point of a bulk supercell of the contact in our DFT code, 2 runs (32 atoms): 20 to 79 s each on 16 vCPUs (AMD EPYC, Intel Xeon).", "r²SCAN single points of the bulk references in our DFT code (4 atoms): 22 s on 16 vCPUs (Intel Xeon)."]}